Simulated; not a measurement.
{"formula": "La2Rh3Sn5", "space_group": "Ibam", "property": "a calculation that gave no result", "of": {"calculation": "the vibrations' shifts with pressure"}, "method": {"name": "the vibrations' shifts with pressure, for the crystal as relaxed in r²SCAN", "program": "dft"}, "caution": "The crystal's structure or ground state is in some doubt; see the notes after the results.", "structure": {"cell": {"a": 10.927, "b": 12.909, "c": 6.456}, "sites": [["La", "8j", 0.2295, 0.3579, 0], ["Rh", "4a", 0, 0, 0.25], ["Rh", "8j", 0.1075, 0.6399, 0], ["Sn", "4b", 0.5, 0, 0.25], ["Sn", "8g", 0, 0.225, 0.25], ["Sn", "8j", 0.1642, 0.0891, 0]], "relaxed_in": "r²SCAN", "starting_structure": "a measured one from the Crystallography Open Database"}, "ground_state": {"method": "r²SCAN", "program": "dft", "energy_above_hull_meV_per_atom": 0, "magnetic_order": "antiferromagnetic", "kind_of_order_is_decided_in_this_method": false}, "notes_on_the_results": {"notes": ["It was stopped before it finished.", "The remaining notes are on the crystal's structure and ground state.", "Learned potentials relaxed some other structures of this formula and put them higher, and DFT didn't calculate them, so one may still be lower.", "The magnetic order is undecided, since the lowest states are too close to rank with confidence. DFT often gives a metal weak moments that the real one lacks, so this one's may not be real."]}, "run_times": {"this_calculation": ["r²SCAN relaxation in a fixed cell, 7 runs (40 atoms, 108 k-points, spin-polarised): from 2.9 min (3 steps) to 4.6 min (4 steps) on 16 vCPUs, summing to 26 min.", "r²SCAN finite-difference Γ-point phonons with their ground state, unfinished (40 atoms, 108 k-points, spin-polarised): 17 h on 16 vCPUs (Intel Xeon).", "Together these used 273 vCPU-hours."]}}